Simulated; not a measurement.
{"formula": "SrNiTi(PO4)3", "space_group": "R3", "property": "refractive index and optical absorption", "method": {"name": "r²SCAN+U by independent particles, moved to HSE06's gap, without excitons, local fields, phonons or spin–orbit coupling", "program": "dft", "known_error": "We have no test on magnets, and in our tests on 54 other crystals with direct gaps over 1.2 eV, it missed the refractive index measured below the gap by 3% on average."}, "notes": ["HSE06 can hold up moments and open a false gap in a compound that is really a metal, as many with one d electron or a mixed valence are.", "The onsets share the error of HSE06's gap. In our tests on 44 magnetic insulators of 3d metals, HSE06 missed the measured gap, mostly an edge of absorption, by 0.7 eV on average, and was usually too wide.", "Coordinates of k are in the reciprocal axes of the conventional cell.", "The remaining notes are on the crystal's structure and ground state.", "In our tests on oxides of divalent Mn or Ni, the gap in r²SCAN with a U was mostly too narrow, by up to 1.8 eV.", "r²SCAN+U can choose the wrong magnetic order, or give one to a crystal that really has none."], "caution": "Some of these results are doubtful; see the notes after them.", "values": {"refractive_index_at_long_wavelengths": 2.62, "electronic_permittivity": 6.85, "refractive_index_at_589_nm": 1.02, "refractive_index_at_589_nm_by_polarisation": {"across c": 1.01, "along c": 1.03}, "birefringence_at_long_wavelengths": 0.119, "birefringence_at_589_nm": 0.028, "abbe_number": null, "onset_of_direct_absorption_at_1_per_μm_eV": 1.1, "onset_above_band_gap_eV": 0.0, "onset_of_direct_absorption_at_10_per_μm_eV": 1.1, "direct_absorption_at_589_nm_per_μm": 6.4, "efficiency_of_an_ideal_solar_cell_0.5_μm_thick_by_direct_absorption_percent": 32.3}, "structure": {"cell": {"a": 8.283, "c": 22.64}, "sites": [["Sr", "3a", 0, 0, 0], ["Sr", "3a", 0, 0, 0.4995], ["Ni", "3a", 0, 0, 0.1444], ["Ni", "3a", 0, 0, 0.6487], ["Ti", "3a", 0, 0, 0.346], ["Ti", "3a", 0, 0, 0.8505], ["P", "9b", 0.0065, 0.2933, 0.2475], ["P", "9b", 0.051, 0.6678, 0.4122], ["O", "9b", 0.0163, 0.8212, 0.0852], ["O", "9b", 0.0313, 0.2194, 0.1896], ["O", "9b", 0.0752, 0.8563, 0.694], ["O", "9b", 0.0773, 0.8641, 0.4014], ["O", "9b", 0.1541, 0.6871, 0.4708], ["O", "9b", 0.1626, 0.4731, 0.5753], ["O", "9b", 0.1805, 0.4503, 0.966], ["O", "9b", 0.202, 0.4619, 0.2598]], "relaxed_in": "r²SCAN+U (U = 2.4 eV on Ni and 1.4 eV on Ti)", "starting_structure": "a guess, made by putting other elements into a known structure and scaling its cell"}, "ground_state": {"method": "r²SCAN+U", "program": "dft", "energy_above_hull_meV_per_atom": 66, "magnetic_order": "ferromagnetic"}, "notes_on_the_results": {"notes": ["Every transition is moved up by 0.55 eV, which makes the least direct gap 1.10 eV, as in HSE06. That is also its band gap.", "The transition across r²SCAN+U's least direct gap, at a point near k = (0.38, 0.09, 0.63), is weak: its Kane energy 2|p|²/m is 0.31 eV, as a mean over polarisations (0.22 across c and 0.48 along c). No transition at that point up to 3.0 eV higher has a mean Kane energy of 1 eV. But absorption is strong just above that gap, so the transition across the least direct gap doesn't describe the edge.", "Up to 8 eV, the mean ε₂, smoothed by 0.1 eV, has peaks of 14 at 1.2 eV, 2.7 at 4.5 eV and 1.6 at 6.3 eV.", "Light of 589 nm lies above the direct gap, so the index there is the real part of a complex one, which we haven't tested and which can change fast with the wavelength. The mean index rises by 0.7492 from 656 to 486 nm, for an Abbe number of 0.0, which doesn't count, since the crystal absorbs at or near those wavelengths.", "Sunlight (AM1.5G) offers 44.3 mA/cm² above the band gap of 1.10 eV, of which a film 500 nm thick on a mirror, with no reflection at its front, absorbs 43.7. With only the radiative loss of a perfect absorber with that gap, a film's efficiency would be 32.3%. That is as uncertain as the absorption near the edge.", "The shift exceeds the gap that it corrects, so the strength of the absorption near the edge is uncertain. Where that absorption is strong, the index is uncertain too, even at long wavelengths. In a magnet one shift for all transitions is crude, and those within an ion's own shell, which colour many such crystals, are missing.", "The remaining notes are on the crystal's structure and ground state.", "The crystal's relaxation began in space group R3c with 36 atoms in the primitive cell, and didn't keep that symmetry."]}, "run_times": {"this_property": ["HSE06 single point with band energies (36 atoms, 3×3×3 k-mesh, bands at 13 k-points, spin-polarised): 3.5 min on 32 vCPUs (AMD EPYC).", "r²SCAN+U single point with independent-particle optics (36 atoms, 108 k-points, 258 bands, k·p interpolation between the k-points, spin-polarised): 6.8 min on 16 vCPUs (AMD EPYC).", "r²SCAN+U single point with independent-particle optics (36 atoms, 108 k-points, 1 k-point for the optics, 75 empty bands, spin-polarised): 5.4 min on 16 vCPUs (AMD EPYC).", "Together these used 5.1 vCPU-hours."]}}